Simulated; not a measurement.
{"formula": "CrO(PO4)", "space_group": "P-1", "property": "orbital make-up of the electronic states", "method": {"name": "r²SCAN+U (U = 1 eV on Cr), with Löwdin's projections of the states", "program": "our DFT code", "known_error": "In our tests on eleven compounds of Cr to Ni, VASP's U, which acts on other orbitals than our DFT code's, gave the d states 1 to 9 points more of the valence edge, in one made the lowest empty state another band's, and moved the d states' centre up by up to 0.4 eV and the anion's p down by up to 0.6 in the five where those were compared, while another choice of orbitals often changes a share by 10 to 60% of itself."}, "notes": ["Our DFT code projects the states on free atoms' orbitals, made orthogonal by Löwdin's method, and our own script averages over energy, so counts and shares are approximate.", "A shell's centre is the mean energy of the middle 80% of its filled states, over all its element's atoms, and its marks are the means around their 10% and 90% points. Its count includes its share of the bonds, so a formally empty shell has one too.", "What a shell has below the lowest energy that is counted, as in the 2s bands of N, O and F, is left out, so its count can be short.", "Energies are from the valence-band top, and states are counted down to −12 eV. A shell may have gaps between its marks, so its centre is a mean and needn't be a level. Weight in a distant band can pull a mark far out, and the centre too.", "The U lowers the filled states of the shell that it acts on and raises the empty ones, so these figures depend on its size.", "The shares of the highest filled and the lowest empty state are means over any states that are degenerate with them. Those within 0.3 eV can differ, since a flatter band nearby can outweigh that state.", "The rest of the states lies in shells that aren't named, such as most elements' outer s, or in no orbital, as between the atoms. Most metals' empty p shells aren't projected on, so their neighbours' counts and shares take in part of that weight.", "The remaining notes are on the crystal's structure and ground state.", "In our tests on oxides, the gap in r²SCAN with a U missed measured ones by 0.5 eV on average, and was about as often too wide as too narrow.", "r²SCAN+U can choose the wrong magnetic order, or give one to a crystal that really has none."], "caution": "The crystal's structure or ground state is in some doubt; see the notes after the results.", "structure": {"cell": {"a": 6.898, "b": 7.202, "c": 7.195, "alpha": 86.93, "beta": 67.88, "gamma": 90.01}, "sites": [["Cr", "2i", 0.1893, 0.2799, 0.0438], ["Cr", "2i", 0.3021, 0.7838, 0.4415], ["P", "2i", 0.0394, 0.0901, 0.732], ["P", "2i", 0.4682, 0.4089, 0.264], ["O", "2i", -0.0054, 0.3621, 0.2009], ["O", "2i", 0.0428, 0.8196, 0.4213], ["O", "2i", 0.1169, 0.2502, 0.8213], ["O", "2i", 0.1371, 0.0248, 0.1043], ["O", "2i", 0.2276, 0.9674, 0.6299], ["O", "2i", 0.2896, 0.545, 0.3593], ["O", "2i", 0.3441, 0.4913, 0.8987], ["O", "2i", 0.3785, 0.2577, 0.172], ["O", "2i", 0.4596, 0.8806, 0.2482], ["O", "2i", 0.4692, 0.6897, 0.5755]], "relaxed_in": "r²SCAN+U (U = 1 eV on Cr)", "starting_structure": "a calculated one from the Alexandria database"}, "values": {"filled_shells": {"Cr 3d": {"electrons_per_atom": 3.9, "centre_eV": -4.03, "lower_mark_eV": -6.5, "upper_mark_eV": -0.7}, "P 3p": {"electrons_per_atom": 1.0, "centre_eV": -5.44, "lower_mark_eV": -6.7, "upper_mark_eV": -2.3}, "O 2p": {"electrons_per_atom": 4.8, "centre_eV": -3.26, "lower_mark_eV": -6.6, "upper_mark_eV": -0.8}}, "shares_within_0.3_eV_of_the_valence_band_top_percent": {"O 2p": 59, "Cr 3d": 37, "P 3p": 1, "the rest": 3}, "shares_within_0.3_eV_of_the_conduction_band_bottom_percent": {"Cr 3d": 53, "O 2p": 41, "P 3p": 1, "the rest": 5}, "shares_of_the_highest_filled_state_percent": {"O 2p": 62, "Cr 3d": 34, "P 3p": 1, "the rest": 3}, "shares_of_the_lowest_empty_state_percent": {"Cr 3d": 53, "O 2p": 41, "P 3p": 1, "the rest": 5}}, "ground_state": {"method": "r²SCAN+U", "program": "our DFT code", "energy_above_hull_meV_per_atom": 35, "magnetic_order": "antiferromagnetic"}, "notes_on_the_results": {"notes": ["The remaining notes are on the crystal's structure and ground state.", "Another structure of this formula, one from the Materials Project in space group P4/n, lies 8 meV per atom below the crystal.", "The electrons with a U may settle in several states, and this is the lowest that a search found in this cell."]}, "run_times": {"this_property": ["Our DFT code, r²SCAN+U single point with density of states (56 atoms, 36 k-points, 324-point k-mesh for the density of states, spin-polarised): 9.1 min on 16 vCPUs (AMD EPYC)."]}}